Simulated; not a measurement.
{"formula": "KCdClF2", "space_group": "P4/mmm", "property": "relaxed structure and formation energy", "method": {"name": "r²SCAN", "program": "dft", "known_error": "On oxides and halides in our tests, it missed measured formation enthalpies by 0.07 eV per atom and volumes by 1% on average. Its competing phases and elements may have used any of our builds. Put on one zero, their energies agreed within 0.13 meV per atom in nine of ten, but about one magnetic run in fifty ended in another state."}, "notes": ["A learned potential took the relaxation's first steps, and DFT finished it. No distortion of lower symmetry was looked for, except any that an order of spins or orbitals brings, so the crystal may be unstable against one.", "The hull is built from a list of measured and predicted phases of these elements, in the same method. Most of those were relaxed by a learned potential and then loosely by DFT, which in a few left the potential's cell as it was.", "The formation energy is relative to bcc K, hcp Cd, Cl₂ molecules and F₂ molecules.", "Our list of phases has no other structure of this formula, so none was compared.", "The gap of a halide in r²SCAN is typically 25 to 35% too narrow, by our tests."], "structure": {"cell": {"a": 4.417, "c": 5.21}, "sites": [["K", "1a", 0, 0, 0], ["Cd", "1d", 0.5, 0.5, 0.5], ["Cl", "1c", 0.5, 0.5, 0], ["F", "2e", 0, 0.5, 0.5]], "relaxed_in": "r²SCAN", "before_relaxation": {"source": "a calculated one from the Alexandria database", "space_group": "P4/mmm", "cell": {"a": 4.491, "c": 5.286}, "sites": [["K", "1a", 0, 0, 0], ["Cd", "1d", 0.5, 0.5, 0.5], ["Cl", "1c", 0.5, 0.5, 0], ["F", "2e", 0, 0.5, 0.5]]}}, "values": {"formation_energy_eV_per_atom": -2.331, "energy_above_hull_meV_per_atom": 77, "cohesive_energy_eV_per_atom": 3.33, "band_gap_eV": 3.65, "gap_is_direct": false, "least_direct_gap_eV": 4.79, "density_g_per_cm3": 3.68, "volume_Å3_per_atom": 20.32, "magnetic_order": "none", "dimensions_of_bonding": 3, "is_polar": false, "nearest_neighbours_Å": {"Cd–F": 2.21, "Cd–Cl": 2.6, "K–Cl": 3.12}, "neighbours": {"K": "4 Cl at 3.12 Å and 8 F at 3.41 Å [KCl₄F₈ cuboctahedron]", "Cd": "4 F at 2.21 Å and 2 Cl at 2.60 Å [CdF₄Cl₂ octahedron]", "Cl": "2 Cd at 2.60 Å (180° apart) and 4 K at 3.12 Å", "F": "2 Cd at 2.21 Å (180° apart) and 4 K at 3.41 Å"}, "lowest_mixture_of_other_formulas": [{"formula": "K2CdCl2F2", "space_group": "I4/mmm", "share_of_atoms": 0.7, "formation_energy_eV_per_atom": -2.371, "structure_is_from": "Alexandria"}, {"formula": "CdF2", "space_group": "Fm-3m", "share_of_atoms": 0.3, "formation_energy_eV_per_atom": -2.495, "structure_is_from": "the Materials Project"}], "energy_above_that_mixture_meV_per_atom": 77}, "notes_on_the_results": {"notes": ["Through its 2 Cl and 4 F, Cd shares corners with 6 Cd (Cd–F/Cl–Cd 180°). That count leaves out K.", "No moments survive from a start with parallel spins.", "The band gap is indirect, from A to Γ. The least direct gap lies at Γ."]}, "run_times": {"relaxation_and_ground_state": ["The learned potential PET-MAD, first guess at the structure, which DFT may not use (5 atoms): 9 s on 4 vCPUs (Intel Xeon).", "r²SCAN single point, 2 runs (5 atoms): 10 s (5×5×5 k-mesh, spin-polarised) and 11 s (360 k-points) on 4 vCPUs (Intel Xeon).", "r²SCAN relaxation (5 atoms, 5×5×5 k-mesh, 4 steps): 9 s on 4 vCPUs (Intel Xeon).", "r²SCAN single point with band energies, 2 runs (5 atoms, 5×5×5 k-mesh): 8 s (bands at 6 k-points) and 11 s (bands at 79 k-points) on 4 vCPUs (Intel Xeon).", "Together these used 3.9 vCPU-minutes."]}}